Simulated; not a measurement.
{"formula": "BaGd2CoO5", "space_group": "Immm", "property": "relaxed structure and formation energy", "method": {"name": "r²SCAN+U (U = 2.3 eV on Co)", "program": "dft", "known_error": "On oxides and halides with a U in our tests, it missed measured formation enthalpies by 0.03 eV per atom and volumes by 1% on average. Its competing phases and elements may have used one too. Put on one zero, their energies agreed within 0.13 meV per atom in nine of ten, but about one magnetic run in fifty ended in another state."}, "notes": ["A learned potential took the relaxation's first steps, and DFT finished it. No distortion of lower symmetry was looked for, except any that an order of spins or orbitals brings, so the crystal may be unstable against one.", "The hull is built from a list of measured and predicted phases of these elements, in the same method. Most of those were relaxed by a learned potential and then loosely by DFT, which in a few left the potential's cell as it was.", "The energies of the metals with a U, and of O₂, F₂ and Cl₂, each have a shift that is fitted to measured formation enthalpies.", "A label such as O1 counts that element's sites, in the structure's order.", "The formation energy is relative to bcc Ba, ferromagnetic hcp Gd, Co's fitted energy and O₂'s fitted energy.", "Our list of phases has no other structure of this formula, so none was compared.", "Its gap is called direct or indirect in the zone of the magnetic cell, which is twice as large as the crystal's primitive cell and folds its bands.", "In our tests on oxides, the gap in r²SCAN with a U missed measured ones by 0.5 eV on average, and was about as often too wide as too narrow.", "r²SCAN+U can choose the wrong magnetic order, or give one to a crystal that really has none."], "caution": "Some of these results are doubtful; see the notes after them.", "structure": {"cell": {"a": 3.779, "b": 5.841, "c": 11.611}, "sites": [["Ba", "2a", 0, 0, 0], ["Gd", "4j", 0.5, 0, 0.2964], ["Co", "2c", 0.5, 0.5, 0], ["O", "2d", 0.5, 0, 0.5], ["O", "8l", 0, 0.242, 0.3512]], "relaxed_in": "r²SCAN+U (U = 2.3 eV on Co)", "before_relaxation": {"source": "a measured one from the Crystallography Open Database", "space_group": "Immm", "cell": {"a": 3.77, "b": 5.86, "c": 11.62}, "sites": [["Ba", "2a", 0, 0, 0], ["Gd", "4j", 0.5, 0, 0.2967], ["Co", "2c", 0.5, 0.5, 0], ["O", "2d", 0.5, 0, 0.5], ["O", "8l", 0, 0.242, 0.351]]}}, "values": {"formation_energy_eV_per_atom": -3.069, "energy_above_hull_meV_per_atom": 0, "band_gap_eV": 2.33, "gap_is_direct": true, "least_direct_gap_eV": 2.33, "density_g_per_cm3": 7.65, "volume_Å3_per_atom": 14.24, "magnetic_order": "antiferromagnetic", "kind_of_order_is_decided_in_this_method": true, "net_moment_μB_per_formula_unit": 0.0, "dimensions_of_bonding": 3, "is_polar": false, "nearest_neighbours_Å": {"Co–O": 1.89, "Gd–O": 2.28, "Ba–O": 2.92}, "neighbours": {"Ba": "10 O (2 at 2.92 and 8 at 2.97 Å)", "Gd": "7 O (2 at 2.28, 1 at 2.36 and 4 at 2.44 Å)", "Co": "6 O (2 at 1.89 and 4 at 2.23 Å, the nearest two 180° apart) [CoO₆ octahedron, uneven bonds, angles 79 to 101°]", "O1": "2 Co at 1.89 Å (180° apart), 2 Gd at 2.36 Å and 2 Ba at 2.92 Å", "O2": "1 Co at 2.23 Å, 3 Gd (1 at 2.28 and 2 at 2.44 Å) and 2 Ba at 2.97 Å"}, "shortest_distances_of_other_pairs_Å": {"Gd–Co": 3.03, "Ba–Co": 3.48, "Gd–Gd": 3.64, "Ba–Gd": 3.76, "Ba–Ba": 3.78, "Co–Co": 3.78}, "lowest_mixture_of_other_formulas": [{"formula": "Ba5Gd8Co4O21", "space_group": "I4/m", "share_of_atoms": 0.844, "formation_energy_eV_per_atom": -3.068}, {"formula": "Gd2O3", "space_group": "Ia-3", "share_of_atoms": 0.111, "formation_energy_eV_per_atom": -3.81, "structure_is_from": "the Materials Project"}, {"formula": "CoO", "space_group": "P6_3mc", "share_of_atoms": 0.044, "formation_energy_eV_per_atom": -1.233, "structure_is_from": "the Materials Project"}], "energy_above_that_mixture_meV_per_atom": 0}, "measured": ["Measured at an unlisted temperature: a = 3.770 Å, b = 5.860 Å and c = 11.620 Å (Mevs and Müller-Buschbaum, Zeitschrift für anorganische und allgemeine Chemie, 1989; COD 2002134). The relaxed volume is 0.2% smaller. In the measured cell, the relaxed fractional coordinates put every atom within 0.01 Å of its measured place.", "Measured: volume 14.26 Å³/atom (diffraction)."], "notes_on_the_results": {"notes": ["Through its 10 O, Ba shares faces with 2 Ba, 4 Gd and 4 Co, edges with 4 Gd, and corners with 2 Ba and 8 Gd. Through its 7 O, Gd shares faces with 2 Ba and 2 Co, edges with 2 Ba and 6 Gd, and corners with 4 Ba, 1 Gd and 2 Co. Through its 6 O, Co shares faces with 4 Ba and 4 Gd, and corners with 4 Gd and 2 Co (Co–O–Co 180°).", "The CoO in the mixture lies 4 meV per atom below its usual form, which is in space group Fm-3m (COD 1533087).", "The relaxed crystal is itself among the listed phases, one from the Materials Project, and the Materials Project or the COD lists a sample in its space group.", "Occupations of the d shells' natural orbitals, out of 1 for each spin, with U = 2.3 eV on Co: Co, majority 1.00 × 2, 0.99 × 2, 0.98 and minority 0.98, 0.97, 0.18, 0.11, 0.08.", "The electrons with a U may settle in several states, and this is the lowest that a search found in this cell."]}, "run_times": {"relaxation_and_ground_state": ["r²SCAN+U single point, 20 runs (spin-polarised): from 10 s (9 atoms, 64 k-points) to 28 s (9 atoms, 400 k-points) on 4 vCPUs (AMD EPYC), summing to 5.0 min.", "r²SCAN+U single point (18 atoms, 200 k-points, spin-polarised): 20 s on 16 vCPUs (AMD EPYC).", "r²SCAN+U search for the lowest filling of the orbitals, 2 runs (spin-polarised, light settings): 12 s (18 atoms, 15 k-points) and 44 s (9 atoms, 32 k-points) on 4 vCPUs (AMD EPYC).", "r²SCAN+U relaxation (9 atoms, 64 k-points, spin-polarised, 5 steps): 20 s on 4 vCPUs (AMD EPYC).", "r²SCAN+U relaxation (18 atoms, 200 k-points, spin-polarised, 5 steps): 39 s on 16 vCPUs (AMD EPYC).", "r²SCAN+U single point with band energies, 3 runs (18 atoms, 200 k-points, spin-polarised): from 23 s (bands at 36 k-points) to 31 s (bands at 106 k-points) on 16 vCPUs (AMD EPYC), summing to 80 s.", "Together these used 62 vCPU-minutes."]}}